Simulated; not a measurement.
{"film": "amorphous InGaZnO₄ of low density (5.24 g/cm³)", "defect": "one H in an oxygen vacancy", "method": "Plane-wave PAW DFT in VASP 6.6.1, with the potentials In_d, Ga_d_GW, Zn, O and H, at 450 eV, in a periodic amorphous cell of about 72 metal atoms, made self-consistent at the one k-point (¼, ¼, ¼). Each run begins with a rough one in PBEsol, which in a charged cell gives a BRMIX warning, as it starts from neutral atoms. Every run is a single point at a structure that r²SCAN relaxed in our DFT code, in a cell that a learned potential had quenched. A defect's structure is a minimum from a search about one site. It needn't be the lowest there, nor its charge the stable one. The cell has one defect for about 100 O, and a uniform background cancels any charge. Its O are matched to the perfect film's by the least movement, which also names any vacant site, and a distance from the defect is from the nearest of that site and its H. r²SCAN and LAK are meta-GGAs, and HSE06 is a screened hybrid. A quadrupole coupling, as NMR sees it, is C_Q = eQV_zz/h, where V_zz is the largest principal value in size of the electric field gradient at the nucleus, with the atoms at rest and no spin. η is that tensor's asymmetry, from 0 to 1, and near 1 the sign of C_Q means little. Q is 2.85783 for ²H, −25.58 for ¹⁷O, 772 for ¹¹⁵In, 107 for ⁷¹Ga and 122 for ⁶⁷Zn, in mb (Pyykkö, Mol. Phys. 116, 1328, 2018), the last good to 8%. The cores are frozen, so their polarisation is left out. The atoms described are any H, any hydroxyl's O, the nearest metal to any H on metal and, where electrons are trapped, the nearby metal or pair of metals whose spheres gain most s electrons in r²SCAN. Beside an H, those must also match the metals that hold the electrons in our DFT code. If that leaves no O or no metal, the most changed one is added, which is that within 4 Å whose 1s level the defect moves most, up or down. In, Ga and Zn count as bonded to O within 2.65, 2.35 and 2.5 Å, and to H within 2.45, 2.2 and 2.25, and H to O within 1.3.", "film's_making": "The film is modelled by 8 cubic, periodic and stoichiometric cells of 168 atoms, with no surface and no hydrogen of their own. A learned potential cooled each from a melt, at 10 K/ps from 1,900 to 700 K, in a swollen box that it then released, which left it less dense, with wider voids. r²SCAN relaxed the cells to zero pressure, though a cube keeps a shear stress of about 1 GPa, and aged them: it put a vacancy (neutral, and +2) or a proton at each O, or a hydride beside each metal atom, relaxed, undid that and relaxed again, and kept any form that was over 0.04 eV lower with no O–O or metal–metal bond. A wider search can still find lower ones. A sputtered or ALD film isn't made so, and its structure may differ.", "known_errors": "Against PySCF's r²SCAN with all electrons in 11 small molecules, the gradients at In, Ga and Zn were on average 10 to 12% too small with the usual potentials, and 2 to 4% with semicore ones, which free the next s and p shells. With either they were about 4% too small at O, and 3% too large at H. In four cells of amorphous InGaZnO₄, semicore potentials raised In's by 10%, Ga's by 9% and Zn's by 4%. No value here is corrected for that. In five defects' cells with the usual potentials, a cutoff of 600 eV or four k-points moved an element's in r²SCAN by under 1% on average. No larger cell was tried, and no second code has repeated a film.", "lab_check": "Against seven measured couplings of Zn, Ga and O in crystalline oxides and hydroxides, r²SCAN's median miss was 20%, which misses our bar of 15%, LAK's 20% and HSE06's 18%. r²SCAN's were 20 to 26% too small at three Ga, 43% at the one Zn, and up to 17% too large at three O. With semicore potentials, which we tried afterwards, its median miss was 18%. We found none at In or H, or in a film.", "series": "Quadrupole couplings: single H atoms in oxygen vacancies in amorphous InGaZnO₄ of low density (5.24 g/cm³)", "cell": {"name": "cell 2, site 101", "atoms_with_no_defect": "In24 Ga24 Zn24 O96", "side_Å": 13.11, "film's_density_g/cm³": 5.24}, "charge": "+1", "hydrogen_is": "H on metal", "metals_about_the_vacant_site_in_the_perfect_film": "InGa2Zn", "atoms_within_4_Å_of_the_defect_or_described_below,_by_their_numbers_in_this_cell,_xyz_in_Å": "the vacant site: 0.15 0.06 0.66; H 167: 0.00 0.00 0.00; Ga 32: -0.57 1.41 -0.69; Zn 56: -0.25 -1.88 -0.03; Ga 25: -0.90 -0.35 2.29; O 133: 0.81 0.34 2.56; In 13: 2.17 1.25 1.36; O 90: -2.41 0.43 1.55; O 120: -2.01 0.78 -1.72; O 96: -1.19 -2.14 1.79; O 157: 0.79 2.08 -1.80; O 89: 0.97 2.83 0.83; O 113: 1.33 -2.59 0.72; O 100: -1.33 -2.41 -1.47; O 109: -1.71 2.60 0.20; Zn 62: 2.42 0.95 -2.09; O 163: 3.38 0.97 -0.27; Zn 71: -2.52 -1.09 -2.21; O 159: -1.26 -0.09 4.08; Zn 51: -0.06 1.42 4.19; O 162: 0.88 -0.11 -3.83; O 102: -0.98 2.82 3.23", "about_this_form": ["This form is a minimum in r²SCAN, but not in HSE06. Relaxing it in HSE06 in our DFT code led to another structure, with a move of 0.6 Å. All values here, HSE06's included, are at r²SCAN's structure."], "nuclei": [{"nucleus": "²H of atom 167", "is": "an H on metal", "neighbours_(and_how_many_O_each_metal_has)": "Ga at 1.67 Å (3 O), Zn at 1.89 Å (3 O); nearest O at 2.70 and 2.76 Å", "C_Q_MHz": {"r²SCAN": 0.062, "LAK": 0.064, "HSE06": 0.065}, "η": {"r²SCAN": 0.1, "LAK": 0.11, "HSE06": 0.1}}, {"nucleus": "¹⁷O of atom 133", "is": "the most changed O within 4 Å", "neighbours_(and_how_many_O_each_metal_has)": "Ga at 1.86 Å (4 O), In at 2.03 Å (4 O), Zn at 2.14 Å (4 O)", "from_the_defect_Å": 2.02, "in_the_perfect_film": "Ga at 1.96 Å (5 O), Zn at 2.00 Å (4 O), In at 2.03 Å (5 O)", "moved_from_there_Å": 1.07, "in_the_perfect_film_in_r²SCAN": {"C_Q_MHz": -3.78, "η": 0.47}, "C_Q_MHz": {"r²SCAN": 5.2, "LAK": -4.91, "HSE06": -5.4}, "η": {"r²SCAN": 1.0, "LAK": 0.99, "HSE06": 0.99}}, {"nucleus": "⁷¹Ga of atom 32", "is": "the nearest metal to an H on metal", "neighbours": "O at 1.88, 1.88 and 1.88 Å; H at 1.67 Å; nearest metal In at 3.07 Å", "from_the_defect_Å": 1.67, "in_the_perfect_film": "O at 1.86, 1.91, 1.91, 1.92 and 2.25 Å; nearest metal In at 3.08 Å", "moved_from_there_Å": 0.31, "in_the_perfect_film_in_r²SCAN": {"C_Q_MHz": -10.8, "η": 0.35}, "C_Q_MHz": {"r²SCAN": -11.2, "LAK": -11.2, "HSE06": -11.6}, "η": {"r²SCAN": 0.75, "LAK": 0.78, "HSE06": 0.74}}], "other_atoms_within_4_Å": {"columns": "the atom (and its neighbours), its distance from the defect in Å, C_Q in MHz in the perfect film in r²SCAN, the same here in r²SCAN, LAK and HSE06, and η here in r²SCAN", "rows": ["Zn 56 (3 O and 1 H, was 4 O) 1.89 31.1 -33.5 -33.7 -35.1 0.45", "Ga 25 (4 O) 1.98 15.7 -14.2 -14.4 -14.9 0.67", "In 13 (4 O, was 5 O) 2.44 -319 -265 -262 -283 0.86", "O 90 (InGaZn, was In2GaZn) 2.74 4.22 4.49 4.24 4.62 0.47", "O 120 (InGaZn) 2.76 3.71 -2.57 -2.41 -2.68 0.60", "O 96 (InGaZn2) 2.81 3.26 -3.29 -3.19 -3.37 0.24", "O 157 (GaZn3, was GaZn2) 2.87 -3.35 -2.49 -2.36 -2.64 0.35", "O 89 (InZn2, was InGaZn2) 2.89 1.70 3.00 2.79 3.15 0.39", "O 113 (In2Zn) 2.90 4.07 3.94 3.61 4.11 0.56", "O 100 (GaZn2) 3.11 4.11 4.27 3.99 4.42 0.30", "O 109 (In2Ga, was In3Ga) 3.12 3.34 3.72 3.53 3.86 0.59", "Zn 62 (4 O) 3.34 -25.9 -23.6 -24.0 -24.7 0.17", "O 163 (In2Zn2) 3.48 -3.54 -3.61 -3.44 -3.81 0.69", "Zn 71 (4 O) 3.52 16.8 19.4 19.9 19.8 0.18", "O 159 (Ga2Zn) 3.71 5.35 4.02 3.77 4.20 0.59", "Zn 51 (4 O) 3.79 25.6 27.2 27.7 27.6 0.33", "O 162 (In2Zn) 3.93 5.67 5.64 5.05 5.98 0.12", "O 102 (In2Zn2) 3.93 2.24 2.37 2.21 2.49 0.74"]}, "run_times": ["r²SCAN ground state, with core levels and field gradients, in VASP, 2 runs (168 atoms): 664 to 1,088 s each on 16 vCPUs (AMD EPYC, Intel Xeon).", "LAK ground state, with core levels and field gradients, in VASP (168 atoms): 1,133 s on 16 vCPUs (Intel Xeon).", "HSE06 ground state, with core levels and field gradients, in VASP (168 atoms): 2,686 s on 16 vCPUs (Intel Xeon)."]}